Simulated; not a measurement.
{"formula": "In2WO6", "space_group": "Pnnm", "property": "band gap", "method": {"name": "HSE06, without phonons or spin–orbit coupling, but for the values that name the coupling", "program": "dft", "known_error": "In our tests on 25 oxides of early transition metals to which it gave 2 to 4 eV, HSE06 missed the measured gap, mostly an edge of absorption, by 0.4 eV on average, and was usually too wide."}, "notes": ["The change that spin–orbit coupling makes to the gap is from HSE06 made self-consistent with it."], "values": {"band_gap_eV": 3.9, "gap_type": "direct", "valence_top_at": "Γ", "conduction_bottom_at": "Γ", "least_direct_gap_eV": 3.9, "band_gap_with_spin_orbit_eV": 3.88, "least_direct_gap_with_spin_orbit_eV": 3.88}, "structure": {"cell": {"a": 5.083, "b": 5.355, "c": 8.822}, "sites": [["In", "4e", 0, 0, 0.1982], ["W", "2c", 0, 0.5, 0], ["O", "4g", 0.1872, 0.1961, 0], ["O", "8h", 0.2159, 0.6497, 0.1573]], "relaxed_in": "r²SCAN", "starting_structure": "a calculated one from the Alexandria database"}, "ground_state": {"method": "r²SCAN", "program": "dft", "energy_above_hull_meV_per_atom": 84, "band_gap_eV": 2.89, "band_gap_with_spin_orbit_eV": 2.84, "magnetic_order": "none"}, "notes_on_the_results": {"notes": ["The remaining notes are on the crystal's structure and ground state.", "The crystal lies 84 meV per atom above another structure of this formula, one built by analogy with a form of Fe₂WO₆, in space group Pbcn."]}, "run_times": {"this_property": ["HSE06 single point with band energies, 2 runs (18 atoms): 11 s (18 k-points, bands at 1 k-point) and 20 s (54 k-points, bands at 7 k-points) on 16 vCPUs (AMD EPYC).", "HSE06+SOC single point with band energies (18 atoms, 18 k-points, bands at 1 k-point): 45 s on 16 vCPUs (AMD EPYC).", "Together these used 20 vCPU-minutes."]}}